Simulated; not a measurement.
{"formula": "Ba2InTiS5", "space_group": "Cmc2_1", "property": "magnetic ground state among collinear orders", "method": {"name": "r²SCAN+rVV10", "program": "dft", "known_error": "On insulators without a U in our tests, it told rightly whether a magnet has a net moment or is an antiferromagnet in 124 of 135, missed measured ordered moments by 0.4 μB on average, and gave an order to 9 of 22 that really have none. Its competing phases and elements may have used any of our builds. Put on one zero, their energies agreed within 0.13 meV per atom in nine of ten, but about one magnetic run in fifty ended in another state."}, "notes": ["The moments are spins alone, and a site's is that within a sphere whose radius is about 0.4 of its atom's shortest bond.", "A label such as S4 counts that element's sites, in the structure's order.", "Without a U, the gap in r²SCAN+rVV10 of a compound with moments on an open d shell can be several times too narrow."], "caution": "Some of these results are doubtful; see the notes after them.", "structure": {"cell": {"a": 4.032, "b": 17.67, "c": 12.64}, "sites": [["Ba", "4a", 0, 0.1189, 0], ["Ba", "4a", 0, 0.1391, 0.3855], ["In", "4a", 0, 0.4459, 0.2423], ["Ti", "4a", 0, 0.2164, 0.6698], ["S", "4a", 0, 0.0561, 0.631], ["S", "4a", 0, 0.2901, 0.0493], ["S", "4a", 0, 0.31, 0.3066], ["S", "4a", 0, 0.3477, 0.6873], ["S", "4a", 0, 0.4948, 0.9129]], "relaxed_in": "r²SCAN+rVV10", "starting_structure": "a calculated one from the Alexandria database"}, "values": {"magnetic_order": "antiferromagnetic", "kind_of_order_is_decided_in_this_method": true, "net_moment_μB_per_formula_unit": 0.0, "site_moments_μB": {"Ti": [0.79, -0.79], "S4": [0.03, -0.03]}, "list_of_orders": [{"order": "spins opposed in none of the Ti–Ti pairs at 4.03 Å, all at 6.74 Å and all at 9.06 Å", "energy_meV_per_magnetic_atom": -1.7}, {"order": "the ground state's order (spins opposed in none of the Ti–Ti pairs at 4.03 Å, all at 6.74 Å and none at 9.06 Å)", "energy_meV_per_magnetic_atom": -1.7}, {"order": "spins opposed in none of the Ti–Ti pairs at 4.03 Å, half at 6.74 Å and none at 9.06 Å", "energy_meV_per_magnetic_atom": -0.8}, {"order": "spins opposed in none of the Ti–Ti pairs at 4.03 Å, half at 6.74 Å and all at 9.06 Å", "energy_meV_per_magnetic_atom": -0.8}, {"order": "parallel spins", "energy_meV_per_magnetic_atom": 0}, {"order": "spins opposed in all of the Ti–Ti pairs at 4.03 Å, half at 6.74 Å and half at 9.06 Å", "energy_meV_per_magnetic_atom": 18.1}]}, "ground_state": {"method": "r²SCAN+rVV10", "program": "dft", "energy_above_hull_meV_per_atom": 50}, "notes_on_the_results": {"notes": ["By their coarse meshes of k-points, the list's energies can be several meV off.", "Spins are parallel out to 4.03 Å, and opposed in all of the Ti–Ti pairs at 6.74 Å and in none at 8.06 Å. The spins form alternating (001) layers, 6.3 Å apart.", "This is the lowest state found from nine collinear starts. The list's distances and energies, per Ti, are from rougher runs with fewer k-points, on the structure relaxed from parallel spins. With the full k-points, and relaxed only where that promised a gain, this state lies 1.7 meV per Ti below parallel spins. Relaxing this order promised next to no gain, so its structure is the one to which the parallel start relaxed. The list leaves out further states, from +0.1 up."]}}